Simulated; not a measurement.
{"formula": "Cs2LiRhH6", "space_group": "P-3m1", "property": "effective masses", "method": {"name": "r²SCAN without spin–orbit coupling or phonons, as the bare bands' conductivity masses, averaged over each edge's carriers at 300 K", "program": "The DFT code and BoltzTraP2 26.3.1"}, "notes": ["A carrier's mass is the harmonic mean over directions.", "The distance to the next band is the least at one k-point, among the states within 0.1 eV of the edge.", "Spin–orbit coupling splits a degenerate valence top, and can make the holes' density-of-states mass lighter.", "Values are capped at 50 mₑ. A heavier mass is only rough, and the interpolation's noise can make it far too light.", "Coordinates of k are in the reciprocal axes of the conventional cell.", "The remaining notes are on the crystal's structure and ground state.", "The gap in r²SCAN is typically 20 to 30% too narrow, by our tests."], "caution": "Some of these results are doubtful; see the notes after them.", "values": {"electron_mass_mₑ": 0.82, "electron_masses_by_direction_mₑ": {"in the ab plane": 0.82, "along c": 0.83}, "electron_density_of_states_mass_mₑ": 1.7, "effective_density_of_conduction_states_at_300_K_per_cm3": 5.5e+19, "conduction_bottom_at": "M", "distance_to_the_next_conduction_band_eV": 1.04, "hole_mass_mₑ": 31, "hole_masses_by_direction_mₑ": {"in the ab plane": 26, "along c": "over 50"}, "hole_density_of_states_mass_mₑ": 32, "effective_density_of_valence_states_at_300_K_per_cm3": 4.5e+21, "valence_top_at": "Γ", "distance_to_the_next_valence_band_eV": 0.0}, "structure": {"cell": {"a": 6.269, "c": 4.919}, "sites": [["Cs", "2d", "1/3", "2/3", 0.2383], ["Li", "1a", 0, 0, 0], ["Rh", "1b", 0, 0, 0.5], ["H", "6i", 0.1253, 0.8747, 0.6975]], "relaxed_in": "r²SCAN", "starting_structure": "a calculated one, made by putting other elements into a structure from the Materials Project or the Crystallography Open Database and relaxing it with the learned potential PET-OMat"}, "ground_state": {"method": "r²SCAN", "program": "dft", "energy_above_hull_meV_per_atom": 0, "magnetic_order": "none"}, "notes_on_the_results": {"notes": ["Holes, whose edge lies at Γ: 26.2 mₑ in the ab plane and 50 along c, with a harmonic mean of 31.2. Their density-of-states mass, with all bands and valleys, is 31.9 mₑ. Two bands meet at the edge, to within 5 meV.", "HSE06 puts the valence top near k = (0, 0.33, 0.25), so the holes' masses may differ from these."], "on_the_method": {"known_error": "We have no test on bands as narrow as its holes', whose masses depend strongly on the functional, and whose real carriers often hop as small polarons."}}, "run_times": {"this_property": ["r²SCAN single point with band energies, 3 runs (10 atoms, 80 k-points): from 4 s (bands at 1 k-point) to 7 s (bands at 130 k-points) on 4 vCPUs (Intel Xeon), summing to 18 s.", "r²SCAN single point with band energies, 3 runs (10 atoms, 80 k-points): from 4 s (bands at 150 k-points) to 12 s (bands at 320 k-points) on 16 vCPUs (Intel Xeon), summing to 26 s.", "BoltzTraP2, band interpolation and Boltzmann transport (10 atoms, 5 bands, 293 irreducible k-points): 6 s on 4 vCPUs (AMD EPYC).", "Together these used 8.5 vCPU-minutes."]}}